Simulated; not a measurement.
{"formula": "Zn5TeSe4", "space_group": "I-4m2", "property": "point defect", "of": {"defect": "F on Se's site", "site": ["Se", "4f", 0, 0.5, 0.0483]}, "method": {"name": "HSE06 supercell at one k-point, with the atoms held where r²SCAN left them after a search in PBEsol, and corrected for its size", "program": "VASP 6.6.1, with our DFT code for the band gap and the permittivities, and pydefect 0.10.1 for the correction"}, "notes": ["Only the nearest neighbours are listed, so longer bonds may be left out.", "The remaining notes are on the crystal's structure and ground state.", "The gap in r²SCAN is typically 20 to 30% too narrow, by our tests.", "With spin–orbit coupling a gap in r²SCAN is usually too narrow, so it needn't be nearer the real one than the gap without."], "values": {"host_band_gap_eV": 2.07, "stable_charges": [1, -1], "transition_levels": [{"charges": "+1/-1", "above_valence_band_eV": 1.75, "below_conduction_band_eV": 0.32}]}, "structure": {"cell": {"a": 4.078, "c": 28.681}, "sites": [["Zn", "2a", 0, 0, 0], ["Zn", "4e", 0, 0, 0.1937], ["Zn", "4e", 0, 0, 0.4033], ["Te", "2c", 0, 0.5, 0.25], ["Se", "4f", 0, 0.5, 0.0483], ["Se", "4f", 0, 0.5, 0.6451]], "relaxed_in": "r²SCAN", "starting_structure": "a calculated one from the Materials Project"}, "ground_state": {"method": "r²SCAN", "program": "our DFT code", "energy_above_hull_meV_per_atom": 15, "magnetic_order": "none"}, "notes_on_the_results": {"notes": ["Charges from +1 to −1 were calculated, in a supercell of 90 atoms whose images lie 12.2 Å apart. There, at one mean-value k-point, away from Γ, VASP relaxed 13 defect structures with PBEsol, and then, with r²SCAN, the best at each charge that the defect held. A relaxation stops, often at its first step in the second functional, once it is predicted to gain under 4 meV more in the first or 8 meV in the second, and that gain is counted. One that runs out of steps may have up to 50 meV left. The size correction (after Kumagai and Oba) uses a static permittivity of 9.7 to 9.8 by axis. Of two sites it is on the one that is lowest at a charge of +1, by 0.05 eV in PBEsol. Its other charges were started only there, and on another site its levels may differ.", "VASP then ran HSE06 on three of the defect's structures and on the perfect cell, with the atoms held. Those are the states that were stable in r²SCAN or might become so, and the hybrid hasn't tested any other charge. The valence-band top is the perfect cell's highest level, moved by r²SCAN's step from its k-point to the true top, and the gap of 2.1 eV is HSE06's by our DFT code. These values leave out spin–orbit coupling, which narrows the ground state's gap by 0.21 eV.", "As the Fermi level rises through the gap, the defect's charge goes from +1 to −1. (+1/−1) lies 1.75 eV above the valence-band top and 0.32 eV below the conduction-band bottom. It takes more than one electron at once (negative U), and there the charge 0 lies 0.30 eV higher by a hydrogen-like estimate.", "Counting from the valence-band top, the study from r²SCAN's energies, in the same gap, has (+1/−1) at 1.61 eV.", "At a charge of +1, it has 2 Zn at 2.01 Å, where Se had 4 Zn at 2.47 Å (of which 2 Zn are now 3.43 to 3.51 Å away), and lies 0.7 Å off the site. At a charge of −1, it has 2 Zn at 1.99 Å, where Se had 4 Zn at 2.47 Å (of which 2 Zn are now 2.80 to 3.01 Å away), and lies 1.1 Å off the site, and one Zn atom has moved 0.9 Å towards the defect's site."], "on_the_method": {"known_error": "Twenty donors' levels were 0.13 eV from measured ones on average, but the eight deeper than 0.1 eV were 0.3 off and the worst 1.2."}}, "run_times": {"this_property": ["Our DFT code, r²SCAN single point (10 atoms, 49 k-points): 7 s on 4 vCPUs (Intel Xeon 6975P-C).", "Our DFT code, HSE06 single point (10 atoms, 49 k-points): 40 s on 16 vCPUs (Intel Xeon).", "Our DFT code, r²SCAN single point with band energies (10 atoms, 81 k-points, bands at 4 k-points): 9 s on 4 vCPUs (Intel Xeon 6975P-C).", "Our DFT code, r²SCAN DFPT Γ-point phonons, permittivity and Born charges with their ground state (10 atoms, 81 k-points, 392-point k-mesh for the density and further k-points of its own for the field's response): 68 s on 16 vCPUs (AMD EPYC).", "pydefect, finite-size charge corrections, 13 runs: 2 to 3 s each on 4 vCPUs, summing to 31 s.", "Its runs, timed or not, include those on the perfect crystal, and the semilocal search for the defect's structures."]}}